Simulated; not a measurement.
{"material": "amorphous Hf₀.₉Mg₀.₁O₁.₉ on SiGe₃", "family": "amorphous insulators on silicon, germanium and other cubic channels", "design": {"channel": "SiGe3", "host": "Hf", "guest": "Mg", "share": 0.1, "nitrogen": 0}, "what": "one periodic stack of amorphous Hf₀.₉Mg₀.₁O₁.₉ and SiGe₃(001), with two interfaces", "formula": "Hf37Mg4Ge64O94Si24", "method": "A stack is periodic, with two abrupt interfaces on SiGe₃(001), and has no native oxide, interlayer, hydrogen or fixed charge. The insulator has just enough extra anions to take the electrons of the faces' cut bonds. The channel is an unstrained, ordered cell of eight atoms, and not a random alloy. The insulator was melted and quenched between the faces by the learned potential PET-MAD, with every mass set to 25 u, under restraints that keep the channel whole, its back bonds free of anions, the anions apart and the film unpolarised. Then r²SCAN relaxed it for up to about eight steps at one k-point, with the channel's inner planes held, and lined up the two sides by the potentials at their atoms. The insulator's edges are medians over 6 cells of the glass alone, which PET-MAD quenched and r²SCAN relaxed. They are from PBE0 with 1/ε∞ of exact exchange, in one snapshot of PET-MAD's zero-point and 300 K vibrations. The channel's edges are HSE06's at r²SCAN's lattice, with the valence edge raised as spin–orbit coupling raises r²SCAN's. The code is our DFT code, but for the channel's lattice and spin–orbit shift and the glass's ε∞, which are VASP's.", "check_against_measurements": {"summary": "This method failed its check, against internal photoemission from one group on 12 channels and photoemission from seven groups on silicon. Between channels, a change in the insulator's conduction edge over the channel's valence edge was 0.68 eV off (root mean square), where 0.5 was allowed and predicting no change gives 0.70. A change of insulator was 0.69 eV off for electrons, against 0.64, and 0.87 for holes, against 0.92. Without silica, both were about twice as far off as predicting no change. Against internal photoemission, the conduction edges of insulators other than silica lay 0.5 eV too low on silicon, on average, and 0.5 eV too high on germanium. Barriers for holes were 0.7 eV too high on average, and Al₂O₃'s and HfO₂'s on silicon 0.9 to 2.3 eV too high. Nine of the alloy channels weren't compared, SiGe among them. The channel's gap, which the barrier for electrons subtracts, is unchecked, as are the density, the permittivity and the bonds.", "properties": {}}, "caveats": ["The potential feels no long-range field, and it sets where the ions near the interface end up, and so the interface's dipole. Melting eight pairs again in r²SCAN moved their mean barriers by up to 0.7 eV, and the standard errors leave that out.", "A stack has a gap if r²SCAN gives it over 0.3 eV at its one k-point. The others are averaged in, and the mean is unsound if they are the majority.", "By our own rule, a cell is partly crystallised if its cations' strongest Bragg peak is over half a perfect crystal's. Glassy ones have 0.15 to 0.4 of it, and some lie between.", "The hybrid's gaps of these glasses can miss those of real films by about 2 eV either way. Silica's is 9.9 eV against a measured 8.9 (Afanas'ev and Stesmans, 2000)."], "this_stack": {"electron_barrier_ev": 2.824, "hole_barrier_ev": 2.351, "r2scan_gap_at_one_k_point_ev": 0.731}, "mean_of_all_stacks": {"electron_barrier_ev": 2.287, "hole_barrier_ev": 2.888, "percent_with_a_gap": 90.0}, "partly_crystallised": false, "strongest_bragg_peak_of_the_cations": 0.229, "mean_atom_of_the_channel_faces": {"bonds_to_insulator_anions": 2.0, "bonds_to_insulator_cations": 0.0, "bonds_along_the_face": 0.0, "share_with_under_four_bonds": 0.062}, "largest_force_left_ev_angstrom": 0.059, "quench_ps": 13.8, "structure_from_learned_potential": {"lattice_angstrom": [[11.229, 0.0, 0.0], [0.0, 11.229, 0.0], [0.0, 0.0, 29.794]], "sites_fractional": [["Ge", 0.0068, 0.9765, 0.4763], ["Ge", 0.2536, 0.2337, 0.4608], ["Ge", 0.0435, 0.5226, 0.4755], ["Ge", 0.2449, 0.7302, 0.4634], ["Ge", 0.5463, 0.0091, 0.4708], ["Ge", 0.7506, 0.2282, 0.4654], ["Ge", 0.5293, 0.4995, 0.4642], ["Ge", 0.7719, 0.7709, 0.4818], ["Ge", 0.3905, 0.1084, 0.4218], ["Ge", 0.3841, 0.6144, 0.4204], ["Ge", 0.8947, 0.1129, 0.4243], ["Ge", 0.8809, 0.6238, 0.4319], ["Si", 0.1369, 0.383, 0.4228], ["Si", 0.1247, 0.8673, 0.4216], ["Si", 0.6354, 0.362, 0.419], ["Si", 0.6445, 0.8681, 0.4235], ["Si", 0.2494, 0.994, 0.3778], ["Si", 0.2536, 0.5001, 0.3753], ["Si", 0.7568, 0.9995, 0.3777], ["Si", 0.755, 0.5005, 0.3796], ["Ge", 0.0054, 0.2556, 0.3787], ["Ge", 0.9958, 0.7469, 0.3778], ["Ge", 0.5011, 0.248, 0.3754], ["Ge", 0.5057, 0.754, 0.3781], ["Ge", 0.1264, 0.1236, 0.3298], ["Ge", 0.3736, 0.3764, 0.3298], ["Ge", 0.1264, 0.6236, 0.3298], ["Ge", 0.3736, 0.8764, 0.3298], ["Ge", 0.6264, 0.1236, 0.3298], ["Ge", 0.8736, 0.3764, 0.3298], ["Ge", 0.6264, 0.6236, 0.3298], ["Ge", 0.8736, 0.8764, 0.3298], ["Ge", 0.0014, 0.9986, 0.2816], ["Ge", 0.2486, 0.2514, 0.2816], ["Ge", 0.0014, 0.4986, 0.2816], ["Ge", 0.2486, 0.7514, 0.2816], ["Ge", 0.5014, 0.9986, 0.2816], ["Ge", 0.7486, 0.2514, 0.2816], ["Ge", 0.5014, 0.4986, 0.2816], ["Ge", 0.7486, 0.7514, 0.2816], ["Ge", 0.3736, 0.1236, 0.2345], ["Ge", 0.3736, 0.6236, 0.2345], ["Ge", 0.8736, 0.1236, 0.2345], ["Ge", 0.8736, 0.6236, 0.2345], ["Si", 0.1264, 0.3764, 0.2345], ["Si", 0.1264, 0.8764, 0.2345], ["Si", 0.6264, 0.3764, 0.2345], ["Si", 0.6264, 0.8764, 0.2345], ["Si", 0.2486, 0.9986, 0.1884], ["Si", 0.2486, 0.4986, 0.1884], ["Si", 0.7486, 0.9986, 0.1884], ["Si", 0.7486, 0.4986, 0.1884], ["Ge", 0.0014, 0.2514, 0.1884], ["Ge", 0.0014, 0.7514, 0.1884], ["Ge", 0.5014, 0.2514, 0.1884], ["Ge", 0.5014, 0.7514, 0.1884], ["Ge", 0.1264, 0.1236, 0.1413], ["Ge", 0.3736, 0.3764, 0.1413], ["Ge", 0.1264, 0.6236, 0.1413], ["Ge", 0.3736, 0.8764, 0.1413], ["Ge", 0.6264, 0.1236, 0.1413], ["Ge", 0.8736, 0.3764, 0.1413], ["Ge", 0.6264, 0.6236, 0.1413], ["Ge", 0.8736, 0.8764, 0.1413], ["Ge", 0.0006, 0.0065, 0.0921], ["Ge", 0.2454, 0.2554, 0.0878], ["Ge", 0.0034, 0.5, 0.0901], ["Ge", 0.2503, 0.748, 0.0922], ["Ge", 0.4922, 0.0131, 0.0931], ["Ge", 0.7509, 0.2479, 0.0924], ["Ge", 0.4996, 0.5035, 0.0924], ["Ge", 0.7474, 0.7501, 0.0945], ["Ge", 0.3702, 0.1284, 0.0367], ["Ge", 0.3738, 0.6237, 0.0421], ["Ge", 0.8824, 0.1358, 0.0417], ["Ge", 0.8638, 0.6197, 0.0455], ["Si", 0.1263, 0.3848, 0.0375], ["Si", 0.1313, 0.8822, 0.0481], ["Si", 0.634, 0.384, 0.0486], ["Si", 0.6326, 0.894, 0.055], ["Si", 0.2729, 0.9611, 0.9941], ["Si", 0.2737, 0.4914, 0.9877], ["Si", 0.7656, 0.9853, 0.0034], ["Si", 0.7665, 0.4756, 0.9963], ["Ge", 0.9905, 0.2699, 0.9855], ["Ge", 0.9723, 0.778, 0.0083], ["Ge", 0.4941, 0.295, 0.9966], ["Ge", 0.5018, 0.7811, 0.0096], ["O", 0.7416, 0.7792, 0.5414], ["O", 0.2621, 0.7321, 0.5825], ["O", 0.1282, 0.596, 0.8434], ["O", 0.2055, 0.971, 0.9459], ["O", 0.0113, 0.7139, 0.5812], ["O", 0.5452, 0.0589, 0.7674], ["Hf", 0.8456, 0.4734, 0.6482], ["O", 0.8681, 0.8051, 0.7789], ["O", 0.2987, 0.4313, 0.8531], ["O", 0.2486, 0.4381, 0.5789], ["O", 0.727, 0.8464, 0.8582], ["Mg", 0.8946, 0.5097, 0.7542], ["O", 0.0757, 0.9632, 0.5303], ["O", 0.6823, 0.7392, 0.6531], ["O", 0.3168, 0.2464, 0.5156], ["O", 0.9898, 0.0039, 0.8008], ["O", 0.5413, 0.4019, 0.8412], ["O", 0.3817, 0.2516, 0.7726], ["O", 0.3342, 0.007, 0.5626], ["Hf", 0.5239, 0.3688, 0.6633], ["O", 0.5325, 0.4413, 0.5969], ["Hf", 0.5916, 0.6274, 0.6999], ["O", 0.8726, 0.3857, 0.9837], ["O", 0.343, 0.37, 0.6597], ["O", 0.8589, 0.9122, 0.491], ["O", 0.2438, 0.4517, 0.7691], ["O", 0.9793, 0.9874, 0.9083], ["O", 0.4967, 0.23, 0.6121], ["O", 0.6844, 0.5223, 0.9565], ["O", 0.122, 0.1184, 0.7418], ["Hf", 0.4151, 0.4143, 0.7964], ["O", 0.685, 0.6137, 0.8653], ["Hf", 0.8731, 0.2999, 0.8382], ["O", 0.7789, 0.38, 0.8831], ["Hf", 0.6289, 0.4563, 0.8942], ["Hf", 0.0853, 0.8466, 0.9109], ["O", 0.2004, 0.8031, 0.7993], ["Hf", 0.1361, 0.5818, 0.5834], ["O", 0.4213, 0.878, 0.6261], ["O", 0.619, 0.1003, 0.8599], ["Hf", 0.1893, 0.108, 0.5478], ["Hf", 0.0124, 0.2638, 0.7246], ["O", 0.2883, 0.6856, 0.7222], ["O", 0.2566, 0.7869, 0.8918], ["Hf", 0.1663, 0.9779, 0.7907], ["O", 0.9898, 0.8098, 0.8567], ["Hf", 0.1608, 0.3228, 0.6326], ["O", 0.9633, 0.9898, 0.6753], ["Hf", 0.2839, 0.5011, 0.7058], ["O", 0.0312, 0.2075, 0.6572], ["Hf", 0.4111, 0.8354, 0.5564], ["O", 0.5113, 0.6962, 0.5682], ["Hf", 0.6054, 0.9041, 0.6677], ["O", 0.5806, 0.2483, 0.708], ["O", 0.6889, 0.0357, 0.9615], ["O", 0.4796, 0.4431, 0.5168], ["Hf", 0.4038, 0.0796, 0.6229], ["O", 0.3759, 0.3906, 0.9801], ["O", 0.2955, 0.9633, 0.739], ["O", 0.7313, 0.9642, 0.7066], ["O", 0.4665, 0.4806, 0.7319], ["O", 0.4065, 0.0864, 0.92], ["Hf", 0.8409, 0.7338, 0.6066], ["O", 0.8112, 0.3349, 0.6087], ["Hf", 0.3784, 0.7764, 0.7754], ["O", 0.4745, 0.614, 0.9023], ["Hf", 0.3962, 0.3439, 0.5682], ["Hf", 0.1355, 0.4289, 0.8243], ["O", 0.4377, 0.5886, 0.6601], ["O", 0.6068, 0.7595, 0.9666], ["O", 0.2767, 0.2105, 0.5967], ["Hf", 0.4025, 0.1136, 0.7323], ["O", 0.8708, 0.1488, 0.7314], ["O", 0.1446, 0.13, 0.4806], ["Hf", 0.3055, 0.6076, 0.8782], ["O", 0.5678, 0.2907, 0.9411], ["O", 0.0243, 0.4415, 0.6125], ["O", 0.7466, 0.2858, 0.7912], ["O", 0.8178, 0.3273, 0.5032], ["Hf", 0.5989, 0.742, 0.9023], ["O", 0.4902, 0.7859, 0.7063], ["Hf", 0.3353, 0.736, 0.6565], ["O", 0.3882, 0.8761, 0.9842], ["Mg", 0.0538, 0.1417, 0.8891], ["O", 0.7133, 0.6056, 0.7489], ["O", 0.5702, 0.7856, 0.793], ["O", 0.6409, 0.5906, 0.49], ["Mg", 0.1211, 0.8511, 0.5875], ["O", 0.3362, 0.819, 0.4963], ["O", 0.3816, 0.634, 0.8139], ["Hf", 0.7425, 0.6946, 0.8065], ["O", 0.913, 0.6457, 0.6587], ["Hf", 0.1456, 0.9932, 0.6868], ["O", 0.6598, 0.1137, 0.4941], ["O", 0.0341, 0.7357, 0.9566], ["Hf", 0.8922, 0.961, 0.741], ["O", 0.1431, 0.3754, 0.6966], ["O", 0.1204, 0.0174, 0.61], ["O", 0.6286, 0.9823, 0.6062], ["Hf", 0.9171, 0.3281, 0.5584], ["O", 0.5119, 0.8891, 0.8864], ["O", 0.0548, 0.3079, 0.8639], ["Hf", 0.6967, 0.1611, 0.7512], ["O", 0.0631, 0.8758, 0.7358], ["O", 0.2865, 0.1117, 0.6727], ["O", 0.8905, 0.5925, 0.8126], ["Hf", 0.5874, 0.9529, 0.8217], ["Hf", 0.734, 0.9804, 0.5543], ["O", 0.84, 0.1251, 0.5638], ["O", 0.3893, 0.9356, 0.8184], ["Hf", 0.3364, 0.9532, 0.885], ["Hf", 0.6116, 0.5637, 0.558], ["O", 0.2419, 0.5513, 0.9407], ["O", 0.174, 0.8313, 0.6579], ["O", 0.8631, 0.9163, 0.5986], ["O", 0.7753, 0.5718, 0.5869], ["O", 0.5502, 0.9345, 0.5234], ["Mg", 0.0729, 0.7042, 0.6908], ["O", 0.0158, 0.4719, 0.5303], ["O", 0.155, 0.6284, 0.4977], ["O", 0.6679, 0.4843, 0.6685], ["O", 0.0544, 0.219, 0.5714], ["O", 0.8818, 0.1408, 0.8622], ["Hf", 0.033, 0.7107, 0.7981], ["Hf", 0.5753, 0.1188, 0.9204], ["O", 0.0398, 0.6113, 0.7437], ["O", 0.4984, 0.0455, 0.6798], ["O", 0.8913, 0.3955, 0.7039], ["O", 0.8604, 0.8827, 0.9893], ["O", 0.1909, 0.5942, 0.6504], ["Hf", 0.9541, 0.0784, 0.6157], ["Hf", 0.8755, 0.9614, 0.8504], ["O", 0.7568, 0.0121, 0.794], ["O", 0.1881, 0.032, 0.8561], ["O", 0.9921, 0.3635, 0.7833]]}, "structure_after_r2scan": {"lattice_angstrom": [[11.229, 0.0, 0.0], [0.0, 11.229, 0.0], [0.0, 0.0, 29.794]], "sites_fractional": [["Ge", 0.9998, 0.9786, 0.4748], ["Ge", 0.2451, 0.2369, 0.4613], ["Ge", 0.0357, 0.5236, 0.4751], ["Ge", 0.2362, 0.7299, 0.4639], ["Ge", 0.5375, 0.0112, 0.4692], ["Ge", 0.7394, 0.2307, 0.4648], ["Ge", 0.5207, 0.4985, 0.4645], ["Ge", 0.765, 0.7761, 0.48], ["Ge", 0.3818, 0.1123, 0.4225], ["Ge", 0.3783, 0.616, 0.4214], ["Ge", 0.8884, 0.1174, 0.4253], ["Ge", 0.8752, 0.6254, 0.4326], ["Si", 0.133, 0.386, 0.423], ["Si", 0.1194, 0.8673, 0.4219], ["Si", 0.6272, 0.3637, 0.4187], ["Si", 0.6383, 0.8717, 0.4229], ["Si", 0.2469, 0.9925, 0.3775], ["Si", 0.2525, 0.5, 0.3749], ["Si", 0.7558, 1.0, 0.3773], ["Si", 0.7523, 0.4999, 0.3794], ["Ge", 0.0038, 0.2549, 0.3784], ["Ge", 0.9934, 0.7454, 0.3774], ["Ge", 0.4977, 0.2461, 0.3747], ["Ge", 0.5035, 0.7528, 0.3776], ["Ge", 0.1264, 0.1236, 0.3298], ["Ge", 0.3736, 0.3764, 0.3298], ["Ge", 0.1264, 0.6236, 0.3298], ["Ge", 0.3736, 0.8764, 0.3298], ["Ge", 0.6264, 0.1236, 0.3298], ["Ge", 0.8736, 0.3764, 0.3298], ["Ge", 0.6264, 0.6236, 0.3298], ["Ge", 0.8736, 0.8764, 0.3298], ["Ge", 0.0014, 0.9986, 0.2816], ["Ge", 0.2486, 0.2514, 0.2816], ["Ge", 0.0014, 0.4986, 0.2816], ["Ge", 0.2486, 0.7514, 0.2816], ["Ge", 0.5014, 0.9986, 0.2816], ["Ge", 0.7486, 0.2514, 0.2816], ["Ge", 0.5014, 0.4986, 0.2816], ["Ge", 0.7486, 0.7514, 0.2816], ["Ge", 0.3736, 0.1236, 0.2345], ["Ge", 0.3736, 0.6236, 0.2345], ["Ge", 0.8736, 0.1236, 0.2345], ["Ge", 0.8736, 0.6236, 0.2345], ["Si", 0.1264, 0.3764, 0.2345], ["Si", 0.1264, 0.8764, 0.2345], ["Si", 0.6264, 0.3764, 0.2345], ["Si", 0.6264, 0.8764, 0.2345], ["Si", 0.2486, 0.9986, 0.1884], ["Si", 0.2486, 0.4986, 0.1884], ["Si", 0.7486, 0.9986, 0.1884], ["Si", 0.7486, 0.4986, 0.1884], ["Ge", 0.0014, 0.2514, 0.1884], ["Ge", 0.0014, 0.7514, 0.1884], ["Ge", 0.5014, 0.2514, 0.1884], ["Ge", 0.5014, 0.7514, 0.1884], ["Ge", 0.1264, 0.1236, 0.1413], ["Ge", 0.3736, 0.3764, 0.1413], ["Ge", 0.1264, 0.6236, 0.1413], ["Ge", 0.3736, 0.8764, 0.1413], ["Ge", 0.6264, 0.1236, 0.1413], ["Ge", 0.8736, 0.3764, 0.1413], ["Ge", 0.6264, 0.6236, 0.1413], ["Ge", 0.8736, 0.8764, 0.1413], ["Ge", 0.0002, 0.0045, 0.093], ["Ge", 0.2458, 0.2539, 0.089], ["Ge", 0.9942, 0.5063, 0.0913], ["Ge", 0.2472, 0.7497, 0.0925], ["Ge", 0.4885, 0.0146, 0.0934], ["Ge", 0.7443, 0.2528, 0.0939], ["Ge", 0.496, 0.5049, 0.0934], ["Ge", 0.7449, 0.7517, 0.0953], ["Ge", 0.3627, 0.1245, 0.0357], ["Ge", 0.3709, 0.6244, 0.0424], ["Ge", 0.8618, 0.1193, 0.0448], ["Ge", 0.8535, 0.6209, 0.044], ["Si", 0.1333, 0.3968, 0.0419], ["Si", 0.1236, 0.878, 0.0475], ["Si", 0.6212, 0.3796, 0.0492], ["Si", 0.6233, 0.8892, 0.0558], ["Si", 0.2624, 0.9579, 0.9945], ["Si", 0.2727, 0.4948, 0.9889], ["Si", 0.748, 0.9738, 0.002], ["Si", 0.7478, 0.4748, 0.9985], ["Ge", 0.9636, 0.2915, 0.0145], ["Ge", 0.9659, 0.7754, 0.0077], ["Ge", 0.4836, 0.2879, 0.9975], ["Ge", 0.4953, 0.7795, 0.0091], ["O", 0.7334, 0.7843, 0.5394], ["O", 0.2511, 0.7349, 0.5838], ["O", 0.1051, 0.6037, 0.8446], ["O", 0.1897, 0.9652, 0.9475], ["O", 0.999, 0.72, 0.5808], ["O", 0.5238, 0.061, 0.7668], ["Hf", 0.8297, 0.4764, 0.6468], ["O", 0.8475, 0.8131, 0.7798], ["O", 0.2688, 0.4333, 0.8549], ["O", 0.2307, 0.4424, 0.5777], ["O", 0.7048, 0.8496, 0.858], ["Mg", 0.8771, 0.5143, 0.7529], ["O", 0.0653, 0.9671, 0.5297], ["O", 0.673, 0.752, 0.6508], ["O", 0.3046, 0.2483, 0.5167], ["O", 0.9728, 0.0091, 0.8022], ["O", 0.5115, 0.4049, 0.8434], ["O", 0.3496, 0.2402, 0.7783], ["O", 0.3199, 0.011, 0.5627], ["Hf", 0.4986, 0.3826, 0.6666], ["O", 0.5105, 0.4514, 0.5987], ["Hf", 0.5878, 0.6443, 0.6947], ["O", 0.8599, 0.3838, 0.9866], ["O", 0.3177, 0.3792, 0.6579], ["O", 0.8512, 0.9164, 0.4892], ["O", 0.2156, 0.4506, 0.7713], ["O", 0.963, 0.9914, 0.9067], ["O", 0.4777, 0.2387, 0.6145], ["O", 0.6675, 0.514, 0.9575], ["O", 0.101, 0.1205, 0.7415], ["Hf", 0.3844, 0.4042, 0.7979], ["O", 0.6646, 0.6175, 0.8652], ["Hf", 0.8461, 0.2994, 0.8365], ["O", 0.7568, 0.3854, 0.8811], ["Hf", 0.6081, 0.4615, 0.8932], ["Hf", 0.0658, 0.8481, 0.909], ["O", 0.1798, 0.8076, 0.7997], ["Hf", 0.1232, 0.5855, 0.5831], ["O", 0.4074, 0.882, 0.6264], ["O", 0.593, 0.1062, 0.8593], ["Hf", 0.1756, 0.1137, 0.5474], ["Hf", 0.9931, 0.2673, 0.7242], ["O", 0.276, 0.6873, 0.7231], ["O", 0.2381, 0.7894, 0.8919], ["Hf", 0.1497, 0.9826, 0.7895], ["O", 0.9646, 0.8096, 0.8568], ["Hf", 0.1426, 0.3278, 0.6322], ["O", 0.945, 0.9933, 0.6749], ["Hf", 0.2594, 0.5027, 0.708], ["O", 0.0158, 0.2082, 0.6575], ["Hf", 0.4009, 0.8408, 0.5569], ["O", 0.503, 0.7029, 0.5699], ["Hf", 0.5895, 0.9157, 0.6653], ["O", 0.5491, 0.252, 0.7101], ["O", 0.6731, 0.028, 0.9612], ["O", 0.4703, 0.4429, 0.5175], ["Hf", 0.3874, 0.0869, 0.6227], ["O", 0.3681, 0.3886, 0.9817], ["O", 0.2789, 0.9665, 0.7391], ["O", 0.7119, 0.976, 0.7063], ["O", 0.43, 0.4602, 0.7331], ["O", 0.3797, 0.0905, 0.9219], ["Hf", 0.8284, 0.7379, 0.6039], ["O", 0.7984, 0.3358, 0.6084], ["Hf", 0.3589, 0.778, 0.7764], ["O", 0.4536, 0.6212, 0.9025], ["Hf", 0.3805, 0.3495, 0.5696], ["Hf", 0.1065, 0.4358, 0.8255], ["O", 0.4292, 0.5903, 0.6638], ["O", 0.5973, 0.7583, 0.9648], ["O", 0.2599, 0.2145, 0.5973], ["Hf", 0.383, 0.1191, 0.7316], ["O", 0.852, 0.1539, 0.7327], ["O", 0.1312, 0.137, 0.4804], ["Hf", 0.2836, 0.6099, 0.878], ["O", 0.5548, 0.2768, 0.9433], ["O", 0.0077, 0.4481, 0.6127], ["O", 0.7185, 0.2854, 0.7904], ["O", 0.7973, 0.3323, 0.5036], ["Hf", 0.5775, 0.7484, 0.9005], ["O", 0.4799, 0.7938, 0.7047], ["Hf", 0.3219, 0.738, 0.6568], ["O", 0.3785, 0.8736, 0.9854], ["Mg", 0.0329, 0.1372, 0.879], ["O", 0.6925, 0.6161, 0.7479], ["O", 0.5473, 0.7876, 0.7957], ["O", 0.628, 0.594, 0.4902], ["Mg", 0.1121, 0.8552, 0.5857], ["O", 0.3223, 0.8196, 0.4982], ["O", 0.3569, 0.6372, 0.8152], ["Hf", 0.7233, 0.6986, 0.8063], ["O", 0.8955, 0.6504, 0.6577], ["Hf", 0.1281, 0.9977, 0.6859], ["O", 0.6496, 0.1152, 0.4935], ["O", 0.0188, 0.7351, 0.9547], ["Hf", 0.8746, 0.9689, 0.7405], ["O", 0.122, 0.3784, 0.6968], ["O", 0.1045, 0.0194, 0.61], ["O", 0.6114, 0.9938, 0.6038], ["Hf", 0.9012, 0.3291, 0.5573], ["O", 0.4952, 0.9037, 0.8899], ["O", 0.0288, 0.3081, 0.8637], ["Hf", 0.6736, 0.1621, 0.7489], ["O", 0.044, 0.8814, 0.7367], ["O", 0.2688, 0.1156, 0.6731], ["O", 0.8706, 0.5967, 0.8114], ["Hf", 0.5659, 0.9594, 0.8208], ["Hf", 0.7196, 0.986, 0.5523], ["O", 0.828, 0.1292, 0.5617], ["O", 0.3702, 0.9365, 0.8195], ["Hf", 0.3156, 0.9569, 0.8854], ["Hf", 0.5946, 0.5649, 0.5578], ["O", 0.2302, 0.5528, 0.9432], ["O", 0.1623, 0.8346, 0.6596], ["O", 0.8442, 0.9214, 0.5983], ["O", 0.7576, 0.5754, 0.5868], ["O", 0.5376, 0.9367, 0.5219], ["Mg", 0.0536, 0.7071, 0.6888], ["O", 0.0013, 0.473, 0.5295], ["O", 0.1444, 0.6301, 0.4985], ["O", 0.6526, 0.4874, 0.6695], ["O", 0.0398, 0.2228, 0.5717], ["O", 0.854, 0.1415, 0.8615], ["Hf", 0.0133, 0.7188, 0.797], ["Hf", 0.5513, 0.1062, 0.9202], ["O", 0.0236, 0.6163, 0.7432], ["O", 0.4815, 0.0511, 0.6791], ["O", 0.8733, 0.3997, 0.703], ["O", 0.8528, 0.8814, 0.9901], ["O", 0.1761, 0.5984, 0.6508], ["Hf", 0.9386, 0.0812, 0.6147], ["Hf", 0.8529, 0.9621, 0.8491], ["O", 0.7353, 0.0155, 0.7937], ["O", 0.1696, 0.0345, 0.8559], ["O", 0.9667, 0.3658, 0.7834]]}, "definitions": "The barrier for holes is the channel's valence edge less the insulator's, and that for electrons is the insulator's conduction edge less the channel's. By our own rule, the glass's valence edge passes over one filled level for every 20 anions, which in oxides usually puts it 0.2 to 0.7 eV under the highest, and with nitrogen can put it further. Its conduction edge passes over up to as many empty levels that are spread over fewer than ten atoms.", "run_times": ["r²SCAN and HSE06 on the channel's crystal in our DFT code (8 atoms): 227 s on 16 vCPUs (AMD EPYC).", "melt, quench and vibrations of the glass with PET-MAD, 6 runs (104 atoms): 1,799 to 2,653 s each on 4 vCPUs (AMD EPYC).", "r²SCAN relaxation of the glass in our DFT code, 6 runs (104 atoms): 200 to 712 s each on 16 vCPUs (AMD EPYC).", "levels of the glass in our DFT code, once with HSE06 and twice with dielectric-dependent PBE0, 6 runs (104 atoms): 451 to 629 s each on 16 vCPUs (AMD EPYC).", "melt and quench of the insulator on the channel with PET-MAD, 10 runs (223 atoms): 911 to 1,420 s each on 16 vCPUs (AMD EPYC, Intel Xeon).", "r²SCAN relaxation of the stack in our DFT code, 10 runs (223 atoms): 281 to 754 s each on 16 vCPUs (Intel Xeon)."]}